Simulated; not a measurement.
{"formula": "La2CoB10", "space_group": "Pbam", "property": "optical response and colour of a metal", "method": {"name": "r²SCAN", "program": "dft", "known_error": "In our tests on 21 metals, its reflectance near 633 nm missed the measured one by 4 percentage points in the median, but by 19 to 28 in copper, TiN and AuAl₂, and in an earlier test by 38 in VN."}, "notes": ["The spectrum is that of independent particles, without local fields or spin–orbit coupling. The free electrons' damping isn't calculated, but taken as 0.1 eV. The transitions between bands are smeared by 0.1 eV, and their lifetimes, which would smooth peaks and dips, are left out.", "A reflectance is a flat surface's at normal incidence, and the colour is that of its mirror reflection in daylight. They and ε are means over polarisations. The film is free-standing and has that mean ε, and the sunlight is AM1.5G. The sphere is far smaller than the wavelength, and a value for a range is a mean over photon energy.", "r²SCAN misplaces the f levels of La, so the transitions from or to them are unreliable.", "The lowest plasmon is taken as the first energy at which ε₁ rises through zero with an ε₂ under 2, or under 5 if that zero is sharp. The strongest peak of energy loss can lie far higher. Over 8 eV ε₁ often grazes zero, so the plasmon can be many eV wide, and another zero could have counted. Its energy hasn't been tested against measurement."], "values": {"unscreened_plasma_energy_of_free_electrons_eV": 2.96, "least_unscreened_plasma_energy_over_polarisations_eV": 2.57, "polarisation_of_plasmon_and_onset": "along c", "lowest_plasmon_eV": 16.74, "interband_onset_eV": null, "reflectance_percent": {"450 nm": 37, "550 nm": 38, "633 nm": 38, "650 nm": 39}, "permittivity_at_633_nm": {"ε1": 7.8, "ε2": 12}, "interband_ε2": {"0.5 eV": 14, "0.75 eV": 13, "1 eV": 14, "1.25 eV": 11, "1.5 eV": 12, "2 eV": 11, "3 eV": 10, "5 eV": 7.7}, "colour_CIELAB": {"L*": 68, "a*": -1, "b*": 1, "C*": 1}, "sunlight_absorbed_by_an_opaque_piece_percent": 59, "daylight_through_a_10_nm_film_percent": 36, "width_of_hyperbolic_range_eV": 0.0, "absorption_of_a_small_sphere_in_water_um2_per_um3": {"400 to 700 nm": 12, "700 to 1350 nm": 6.7}, "mean_interband_ε2_from_800_to_2500_nm": 12}, "structure": {"cell": {"a": 5.671, "b": 11.288, "c": 4.225}, "sites": [["La", "4g", 0.2002, 0.3659, 0], ["Co", "2b", 0, 0, 0.5], ["B", "4h", 0.035, 0.1867, 0.5], ["B", "4h", 0.1288, 0.541, 0.5], ["B", "4h", 0.157, 0.6969, 0.5], ["B", "8i", 0.1996, 0.1121, 0.2029]], "relaxed_in": "r²SCAN", "starting_structure": "a calculated one from the Alexandria database"}, "ground_state": {"method": "r²SCAN", "program": "dft", "energy_above_hull_meV_per_atom": 0, "magnetic_order": "none"}, "notes_on_the_results": {"notes": ["The free electrons' plasma energy is 2.96 eV (2.6 along a, 2.6 along b and 3.6 along c). The plasmon is given for light polarised along c, where the crystal conducts best. That polarisation's ε₁ first rises through zero at 1.06 eV, but with an ε₂ of 11 that is too damped to count as a plasmon. The lowest zero that is sharp, or has little loss, is the plasmon at 16.74 eV.", "For light polarised along c, the ε₂ of the transitions between bands is already over 1 at 0.3 eV, the lowest energy that is looked at, so no onset is given. A clear window, in which it stays under 1 just above the plasmon, is looked for only where the plasmon lies under 5 eV.", "At 633 nm, depending on the polarisation, it reflects 42% along a, 42% along b and 32% along c, a contrast of 10 points.", "The absorption of a small sphere of it in water has no strong, clear peak between 0.5 and 5 eV, but rises to 40 μm² per μm³ by 5 eV. The sphere's plasmon needs ε₁ near −3.5 and a small ε₂.", "From 0.58 eV to 1.05 eV, ε₁ is negative for one polarisation and positive for another, and that is the widest of several such stretches. But to count as hyperbolic it has to be larger in size than ε₂ in both, and no such range is 0.05 eV wide. Within that stretch it comes nearest at 0.71 eV, where ε is 9.2 + 13i along a, 8.3 + 17i along b and −10 + 14i along c."]}, "run_times": {"this_property": ["r²SCAN single point with independent-particle optics (26 atoms, 216 k-points, 149 empty bands, k·p interpolation between the k-points): 24 min on 16 vCPUs (AMD EPYC)."]}}